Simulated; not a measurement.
{"formula": "Rb2Ba3I8", "space_group": "C2/m", "property": "electric field gradients and quadrupole couplings", "method": {"name": "r²SCAN+rVV10", "program": "dft", "known_error": "In our tests on 74 crystals, 83 quadrupole couplings of various elements lay typically 10% from the measured ones, and within 25% four times in five, though small ones can be far off."}, "notes": ["The gradients are for atoms at rest. Vzz is the tensor's principal value of largest size. A coupling is the size of eQVzz/h, for the isotope's tabulated quadrupole moment Q (Stone, IAEA, INDC(NDS)-0833, 2021). A site's number counts its element's sites in the structure's order.", "Spin–orbit coupling is left out, which can move the gradients at and beside I. In our tests it moved some heavy elements' by next to nothing, and Bi's in Bi₂Se₃ by over half.", "The remaining notes are on the crystal's structure and ground state.", "The gap of a halide in r²SCAN+rVV10 is typically 25 to 35% too narrow, by our tests.", "With spin–orbit coupling a gap in r²SCAN+rVV10 is usually too narrow, so it needn't be nearer the real one than the gap without."], "values": {"sites": {"Rb": {"Vzz_1e21_V_per_m2": -1.06, "asymmetry": 0.57, "isotope": "87Rb", "quadrupole_coupling_size_MHz": 3.41, "highest_NQR_line_MHz": 1.79}, "Ba1": {"Vzz_1e21_V_per_m2": 3.2, "asymmetry": 0.74, "isotope": "137Ba", "quadrupole_coupling_size_MHz": 18.3, "highest_NQR_line_MHz": 9.93}, "Ba2": {"Vzz_1e21_V_per_m2": 1.93, "asymmetry": 0.05, "isotope": "137Ba", "quadrupole_coupling_size_MHz": 11.0, "highest_NQR_line_MHz": 5.52}, "I1": {"Vzz_1e21_V_per_m2": -3.87, "asymmetry": 0.36, "Vzz_axis": "at 89° to its shortest bond (to Ba)", "isotope": "127I", "quadrupole_coupling_size_MHz": 64.4, "highest_NQR_line_MHz": 18.9}, "I2": {"Vzz_1e21_V_per_m2": -7.27, "asymmetry": 0.21, "Vzz_axis": "at 82° to its shortest bond (to Ba)", "isotope": "127I", "quadrupole_coupling_size_MHz": 121, "highest_NQR_line_MHz": 36.0}, "I3": {"Vzz_1e21_V_per_m2": -4.22, "asymmetry": 0.46, "Vzz_axis": "towards a neighbouring Rb", "isotope": "127I", "quadrupole_coupling_size_MHz": 70.2, "highest_NQR_line_MHz": 20.3}}}, "structure": {"cell": {"a": 17.814, "b": 10.119, "c": 8.564, "beta": 109.69}, "sites": [["Rb", "4i", 0.267, 0, 0.8428], ["Ba", "2a", 0, 0, 0], ["Ba", "4h", 0, 0.261, 0.5], ["I", "4i", 0.1108, 0, 0.418], ["I", "4i", 0.378, 0, 0.5556], ["I", "8j", 0.1176, 0.2312, 0.9072]], "relaxed_in": "r²SCAN+rVV10", "starting_structure": "a calculated one from the Alexandria database"}, "ground_state": {"method": "r²SCAN+rVV10", "program": "dft", "energy_above_hull_meV_per_atom": 98, "magnetic_order": "none"}, "notes_on_the_results": {"notes": ["By Löwdin's projections, I1's p orbital along the axis of Vzz holds 1.83 electrons, and the two across it 1.81 each on average; I2's p orbital along the axis of Vzz holds 1.88 electrons, and the two across it 1.81 each on average; I3's p orbital along the axis of Vzz holds 1.88 electrons, and the two across it 1.82 each on average. These counts move charge from anions to cations, so they compare only between sites with like neighbours, and to about 0.03 electron. In our tests an imbalance of under 0.2 electron followed the gradient poorly."]}, "run_times": {"this_property": ["r²SCAN+rVV10 single point with electric field gradients (13 atoms, 60 k-points): 23 s on 16 vCPUs (Intel Xeon).", "r²SCAN+rVV10 single point (13 atoms, 60 k-points): 27 s on 16 vCPUs (Intel Xeon).", "Together these used 13 vCPU-minutes."]}}